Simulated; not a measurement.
{"formula": "ZrB2", "space_group": "P6/mmm", "property": "barrier to an atom's migration", "of": {"atom": "B", "mechanism": "interstitial", "path": "the easiest that leads in all three directions"}, "method": {"name": "r²SCAN in a supercell, on paths from nudged elastic bands in the learned potential PET-MAD", "program": "The DFT code, with UPET 0.3.1 and ASE 3.30 for the paths"}, "notes": ["The barrier is the least energy, above the lowest form of one isolated interstitial, at which the hops that were found join into one network in three directions. The energy to make the interstitial, its binding to other defects, and zero-point motion are left out.", "The supercell has 54 atoms and repeats every 9.0 Å, with the crystal's lattice held. The interstitial is neutral, since the crystal is a metal.", "The potential's own values and the hops' lengths come from structures that the learned potential PET-MAD relaxed and DFT didn't. The potential was trained on r²SCAN.", "Fixed settings of the search for hops, unless a run says otherwise: BFGS relaxes the defect's forms to 0.015 eV/Å or for 150 steps, whichever comes first. A band starts with 5 to 9 images between its ends, and has springs of 1 eV/Å² and the improved tangent. FIRE moves it to 0.3 eV/Å or for 25 steps, and then, with its top image climbing and looser limits for the others, to 0.04 eV/Å or for 80 steps. A band that passes a resting place is split there. A top image that hasn't settled is then moved on its own, by BFGS. A hop is given up if its ends relax to other places, if over 0.12 eV/Å is left on its top image, or if an atom jumps over 2.2 Å between images. In a larger cell BFGS relaxes each form and saddle to 0.01 eV/Å or for 110 steps, with a saddle kept from moving along its band. Any band still running 120 minutes into the search is stopped, and so is any relaxation at 180 minutes.", "Fixed settings of DFT's correction of a hop: it takes up to 10 quasi-Newton steps, which start from the potential's force constants and move no atom over 0.2 Å. They end once the next is predicted to change the energy by under 0.02 eV, or 0.06 after the last that is allowed, and that change is added. A saddle whose first forces reach 0.15 eV/Å (rms) is also tested by a step off it."], "caution": "Some of these results are doubtful; see the notes after them.", "structure": {"cell": {"a": 3.168, "c": 3.551}, "sites": [["Zr", "1a", 0, 0, 0], ["B", "2d", "1/3", "2/3", 0.5]], "relaxed_in": "r²SCAN", "starting_structure": "a measured one from the Crystallography Open Database"}, "values": {"barrier_in_all_three_directions_eV": 1.41, "hops_calculated_in_DFT": [{"between": "form A and form C", "atoms_move_by_Å": [1.35, 0.76], "saddle_above_the_lowest_form_eV": 1.41}, {"between": "form B and form C", "atoms_move_by_Å": [2.01, 0.92], "saddle_above_the_lowest_form_eV": 1.41}], "energy_above_the_lowest_form_eV": {"form B": 0.0, "form D": 0.43, "form A": 0.54, "form C": 0.87}, "neighbours_of_the_atom_that_moves_farthest": {"at_the_limiting_saddle": "2 B at 1.58 to 1.74 Å and 3 Zr at 2.03 to 2.30 Å", "nearest_other_atom_there": "B at 2.41 Å"}, "by_the_learned_potential_alone": {"barrier_in_all_three_directions_without_size_correction_eV": null, "energies_along_the_limiting_hop_without_size_correction_eV": [0.01, 0.19, 0.54, 0.72, 0.55, 0.29, 0.22], "limiting_hop_bows_by_Å": 0.1}}, "ground_state": {"method": "r²SCAN", "program": "dft", "energy_above_hull_meV_per_atom": 0, "magnetic_order": "none"}, "notes_on_the_results": {"notes": ["As the potential relaxes it in this supercell, without DFT, the interstitial can rest in several forms. Form A is a pair of B atoms 1.52 Å apart, in place of one on a site of B. Form B, which is 0.03 eV higher, is at (0.00, 0.50, 0.50), with 2 B at 1.46 Å. Form C, which is 0.21 eV higher, is at (0.00, 0.50, 0.00), with 4 B at 1.86 to 1.91 Å and 2 Zr at 1.99 Å. Form D, which is 0.23 eV higher, is at (0.00, 0.00, 0.50), with 6 B at 1.81 Å and 2 Zr at 2.05 Å.", "For 1 of the other forms, DFT's energy is that of a structure which the potential relaxed and DFT didn't, since DFT's forces on it were already small.", "The barrier isn't corrected for the strain between the defect and its periodic copies, which is often worth 0.1 eV. The potential's correction, from a cell of 324 atoms (15.2 Å), wasn't applied, since the potential is too far from r²SCAN here.", "On the potential's interstitial and saddle, r²SCAN found forces of 0.22 eV/Å (rms). Relaxing them in r²SCAN moved atoms by up to 0.09 Å. That took 4 steps for the interstitial and 1 step for the saddle.", "The easiest path, which crosses the crystal in the ab plane, takes 0.41 eV, by a calculation that rests partly on structures which only the potential relaxed.", "The potential's own barrier has no value, since the interstitial's forms shift against each other by 0.23 eV between supercells of 54 and 324 atoms. Taken as they stand, its energies give 0.71 eV in this supercell.", "In the supercell the potential has 0.18 eV for the saddle that limits its own easiest path, and on the same structures, with no atom moved, a second potential, PET-OMat, has 0.12 eV.", "The search follows a limited number of forms and hops, and can miss a lower path. Of 7 candidate hops, 6 were followed to a saddle."]}, "run_times": {"this_property": ["The learned potential PET-MAD, relaxations and nudged elastic bands for an interstitial's hops (55 atoms, at least 6 paths, minima and saddles relaxed again with 325 atoms): 18 min on 16 vCPUs (AMD EPYC).", "The learned potential PET-MAD, finite-difference Hessian to precondition DFT's steps, 6 runs (55 atoms): 39 to 56 s each on 4 vCPUs (AMD EPYC), summing to 4.7 min.", "r²SCAN single point, 16 runs (55 atoms, 98 k-points): 12 to 90 s each on 16 vCPUs, summing to 12 min.", "Together these used 8.1 vCPU-hours."]}}